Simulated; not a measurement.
{"formula": "CoP2", "space_group": "P2_1/c", "property": "relaxed structure and ground state", "method": {"name": "PBE+D3", "program": "dft", "in_general": "The crystal is relaxed with density functional theory in a plane-wave PAW code, using PBE+D3, with spin. That is PBE, a GGA functional, with the D3(BJ) correction for dispersion forces. DFT starts from a learned potential's guess (PET-MAD or PET-OMat) where that lies near the starting structure, and from the starting structure too where the guess goes far. A few collinear magnetic orders are tried wherever a moment survives, and the relaxation keeps the starting symmetry unless such an order lowers it. All this is at 0 K, for perfectly ordered crystals, without zero-point energy, spin–orbit coupling or a Hubbard U."}, "structure": {"cell": {"a": 5.476, "b": 5.488, "c": 5.555, "beta": 114.64}, "sites": [["Co", "4e", 0.2281, 0.0011, 0.2105], ["P", "4e", 0.1612, 0.129, 0.8163], ["P", "4e", 0.3422, 0.6282, 0.1302]], "relaxed_in": "PBE+D3", "starting_structure": "a measured one from the Crystallography Open Database", "before_relaxation": {"space_group": "P2_1/c", "cell": {"a": 5.551, "b": 5.549, "c": 5.614, "beta": 114.71}, "sites": [["Co", "4e", 0.2292, 0.0012, 0.2141], ["P", "4e", 0.1617, 0.1279, 0.818], ["P", "4e", 0.341, 0.6267, 0.1352]]}}, "values": {"volume_Å3_per_atom": 12.65, "density_g_per_cm3": 5.29, "formation_energy_eV_per_atom": -0.664, "band_gap_eV": 0.49, "least_direct_gap_eV": 0.49, "magnetic_order": "none"}, "measured": ["Measured at an unlisted temperature: a = 5.551 Å, b = 5.549 Å, c = 5.614 Å and β = 114.71° (Jeitschko et al., Journal of Solid State Chemistry 52, 320, 1984; COD 1536136). The relaxed volume is 3.4% smaller. In the measured cell, the relaxed fractional coordinates put every atom within 0.04 Å of its measured place."], "notes_on_the_results": {"notes": ["Relaxed CoP₂: space group P2_1/c, 12 atoms in the primitive cell, 12.65 Å³ per atom, 5.29 g/cm³", "Neighbours: Co has 6 P at 2.18 to 2.26 Å and 1 Co at 2.62 Å [CoP₆ octahedron, angles 79 to 107°]. P1 has 3 Co (1 at 2.18 and 2 at 2.19 Å) and 1 P at 2.21 Å. P2 has 1 P at 2.21 Å and 3 Co (1 at 2.24, 1 at 2.25 and 1 at 2.26 Å).", "Formation energy: −0.664 eV per atom, from ferromagnetic hcp Co (space group P6_3/mmc) and black P (space group Cmce; measured enthalpies start from red P or else from white P, which lies higher).", "Magnetism: no moments survive from a start with parallel spins.", "Band gap (PBE+D3): 0.49 eV, direct, at the zone-boundary point k = (0.5, 0, 0). The conduction bands are as low at a point near k = (0.18, 0.43, 0.23), to within 0.01 eV. Here k is in the reciprocal axes of the conventional cell."]}, "run_times": {"this_calculation": ["The learned potential PET-OMat, first guess at the structure, which DFT may not use (12 atoms): 7 s on 4 vCPUs (Intel Xeon).", "PBE+D3 single point, 3 runs (12 atoms): from 7 s (60 k-points, spin-polarised) to 10 s (256 k-points) on 4 vCPUs (AMD EPYC), summing to 25 s.", "PBE+D3 relaxation (12 atoms, 128 k-points, 7 steps): 12 s on 4 vCPUs (AMD EPYC).", "PBE+D3 single point with band energies (12 atoms, 144 k-points, bands at 257 k-points): 17 s on 16 vCPUs (Intel Xeon).", "PBE+D3 single point with band energies, 2 runs (12 atoms, 144 k-points): 7 s (bands at 11 k-points) and 8 s (bands at 54 k-points) on 4 vCPUs (AMD EPYC).", "s-dftd3, D3 dispersion energies at several volumes (12 atoms): 1 s on 4 vCPUs (Intel Xeon).", "Together these used 8.5 vCPU-minutes."]}}